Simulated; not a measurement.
{"formula": "NpHTeI", "space_group": "R3m", "property": "electric field gradients and quadrupole couplings", "method": {"name": "r²SCAN+rVV10", "program": "dft", "known_error": "In our tests on 74 crystals, none a known magnet or with a U, 83 quadrupole couplings lay typically 10% from the measured ones, but small ones can be far off, and in four salts with nearly degenerate d orbitals Fe's Mössbauer splittings were mostly 1.6 to 3 times too large."}, "notes": ["The gradients are for atoms at rest. Vzz is the tensor's principal value of largest size. A coupling is the size of eQVzz/h, for the isotope's tabulated quadrupole moment Q (Stone, IAEA, INDC(NDS)-0833, 2021).", "Spin–orbit coupling is left out, which can move the gradients at and beside Np, Te and I. In our tests it moved some heavy elements' by next to nothing, and Bi's in Bi₂Se₃ by over half.", "The gradients are those of the magnetic state, whose order, uneven filling of the orbitals or slight distortion can give a site a gradient or an asymmetry that the structure's symmetry forbids. Where it makes a site's atoms differ, the largest is given. An NQR line leaves out the hyperfine field of that order, which would split it.", "Our tests had no ²H.", "The remaining notes are on the crystal's structure and ground state.", "A partly filled 5f shell has several states in r²SCAN, and a calculation can end in one that is up to 0.1 eV per atom above the lowest, with another gap and another ranking of the magnetic orders. In our tests, r²SCAN's volumes for metals with moments on uranium, plutonium or americium ran from 6% too small to 15% too large.", "The ground state's moments on neptunium are the spins alone, without the orbital moments that spin–orbit coupling brings. The real moments on neptunium, and their order, may be quite different, and in many such metals they vanish.", "DFT can miss strong correlation in the 5f bands of neptunium, so the real states at the Fermi level may be quite different.", "r²SCAN+rVV10 can give a metal moments that are too large, or that the real one lacks, and can choose the wrong order."], "caution": "Some of these results are doubtful; see the notes after them.", "structure": {"cell": {"a": 3.973, "c": 23.093}, "sites": [["Np", "3a", 0, 0, 0], ["H", "3a", 0, 0, 0.33], ["Te", "3a", 0, 0, 0.7565], ["I", "3a", 0, 0, 0.5713]], "relaxed_in": "r²SCAN+rVV10", "starting_structure": "a calculated one from the Alexandria database"}, "values": {"sites": {"Np": {"Vzz_1e21_V_per_m2": null}, "H": {"Vzz_1e21_V_per_m2": -0.47, "asymmetry": 0.0, "isotope": "2H", "quadrupole_coupling_size_MHz": 0.032, "highest_NQR_line_MHz": 0.024}, "Te": {"Vzz_1e21_V_per_m2": -14.4, "asymmetry": 0.01}, "I": {"Vzz_1e21_V_per_m2": 7.08, "asymmetry": 0.0, "Vzz_axis": "along c", "isotope": "127I", "quadrupole_coupling_size_MHz": 118, "highest_NQR_line_MHz": 35.3}}}, "ground_state": {"method": "r²SCAN+rVV10", "program": "dft", "energy_above_hull_meV_per_atom": 134, "magnetic_order": "ferromagnetic", "kind_of_order_is_decided_in_this_method": false}, "notes_on_the_results": {"notes": ["In 10²¹ V/m², Vzz comes out as +12.9 (asymmetry 0.00) at Np. That isn't given as a value, since the f shell may be partly filled, and this calculation can't be relied on for which of its orbitals are filled.", "By Löwdin's projections, I's p orbital along the axis of Vzz holds 1.67 electrons, and the two across it 1.70 each on average. These counts move charge from anions to cations, so they compare only between sites with like neighbours, and to about 0.03 electron. In our tests an imbalance of under 0.2 electron followed the gradient poorly.", "At H and Te, a coarser mesh of k-points may change the gradient by up to a quarter, or by 0.04 × 10²¹ V/m² where it is small.", "The remaining notes are on the crystal's structure and ground state.", "The magnetic order is undecided, since an order that lay near or below parallel spins in rougher runs has no final run on this structure."]}, "run_times": {"this_property": ["r²SCAN+rVV10 single point with electric field gradients, with its SCF unconverged, 2 runs (16 atoms, spin-polarised): 26 min (252 k-points) and 56 min (432 k-points) on 16 vCPUs (Intel Xeon).", "r²SCAN+rVV10 single point with electric field gradients, 2 runs (16 atoms, spin-polarised): 19 min (252 k-points) and 26 min (432 k-points) on 32 vCPUs (Intel Xeon).", "r²SCAN+rVV10 single point, with its SCF unconverged (16 atoms, 252 k-points, spin-polarised): 8.7 min on 16 vCPUs (AMD EPYC).", "r²SCAN+rVV10 single point (16 atoms, 252 k-points, spin-polarised): 25 min on 32 vCPUs (Intel Xeon).", "Together these used 61 vCPU-hours."]}}